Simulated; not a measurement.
{"formula": "BaPb2Ti2O7", "space_group": "R32", "property": "spin–orbit splittings at the band edges", "method": {"name": "r²SCAN with spin–orbit coupling", "program": "dft", "known_error": "In our tests on 11 semiconductors with no atom heavier than tellurium, r²SCAN's split-off energies were typically 5% under the measured ones (in Carrier and Wei, arXiv:cond-mat/0403409), while its gaps are usually too narrow, and its spin splittings have had only one test against measurement (Sakano et al., arXiv:1205.3005)."}, "notes": ["The bands, and so the gap, were made self-consistent with spin–orbit coupling, with no atom moved.", "Coordinates of k are in the reciprocal axes of the conventional cell.", "The remaining notes are on the crystal's structure and ground state.", "In a wide-gap oxide of Ti, V, Nb, Ta, Mo or W, the gap in r²SCAN is typically 0 to 15% below the measured edge of absorption, by our tests.", "With spin–orbit coupling a gap in r²SCAN is usually too narrow, so it needn't be nearer the real one than the gap without."], "structure": {"cell": {"a": 5.724, "c": 24.316}, "sites": [["Ba", "3a", 0, 0, 0], ["Pb", "6c", 0, 0, 0.2138], ["Ti", "6c", 0, 0, 0.4239], ["O", "3b", 0, 0, 0.5], ["O", "18f", 0.0132, 0.3895, 0.0682]], "relaxed_in": "r²SCAN", "starting_structure": "a calculated one from the Alexandria database"}, "values": {"r²SCAN_gap_without_the_coupling_eV": 3.7, "r²SCAN_gap_with_the_coupling_eV": 3.53, "valence_top_at": "Γ", "conduction_bottom_at": "near k = (0.33, 0.35, 0.19)", "valence_spin_splitting_meV": 0, "valence_spin_splitting_coefficient_α_eV_Å": "under 0.05", "conduction_spin_splitting_meV": 48}, "ground_state": {"method": "r²SCAN", "program": "dft", "energy_above_hull_meV_per_atom": 74, "magnetic_order": "none"}, "notes_on_the_results": {"notes": ["Without the coupling, neither edge is a threefold level that lies clear of the other bands, so no split-off energy is given.", "Spins at the valence edge: the band's two branches lie within 1 meV of each other. Near Γ they have no splitting that is linear in k, or one with a coefficient under 0.05 eV Å. The fit gives about 0.010, which is too small to be resolved here.", "Spins at the conduction edge: the band's two branches lie 48 meV apart. The edge is a valley away from the k-points at which time reversal makes them meet, so it has no linear coefficient. Of such points the band comes nearest to the edge at the zone-boundary point k = (0.5, 0, 0.5), 205 meV higher, near which its branches part by 2αk, with α of 0.15 eV Å roughly along [3 2 −1] and next to nothing across it."]}, "run_times": {"this_property": ["r²SCAN+SOC single point with band energies (12 atoms, 49 k-points, with a search for the band edges over many further k-points): 33 s on 16 vCPUs (Intel Xeon)."]}}